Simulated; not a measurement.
{"formula": "HoAsO4", "space_group": "I4_1/amd", "property": "point defect", "of": {"defect": "As vacancy"}, "method": {"name": "r²SCAN supercell at one k-point, searched from several starting structures in PBEsol, corrected for its size, and set against HSE06's band edges", "program": "VASP 6.6.1, with our DFT code for the band edges and the permittivity, our DFT code for the search for higher spins, and pydefect 0.10.1 for the correction"}, "notes": ["Charges from +3 to −5 were calculated, in a supercell of 72 atoms whose images lie 9.9 Å apart. There, at one mean-value k-point, away from Γ, VASP relaxed 64 defect structures with PBEsol, and then, with r²SCAN, the best at each charge that the defect held. A relaxation stops, often at its first step in the second functional, once it is predicted to gain under 4 meV more in the first or 8 meV in the second, and that gain is counted. One that runs out of steps may have up to 50 meV left. The size correction (after Kumagai and Oba) uses a static permittivity of 8.8 to 10.1 by axis.", "Aligned by the mean electrostatic potential, HSE06's valence-band top lies 0.82 eV below r²SCAN's, and its conduction-band bottom 0.44 eV above r²SCAN's, whose gap is 4.81 eV with the supercell's settings. The 4f electrons of Ho are held in the core, so any band edge, level or trapping that they would bring is left out. Unless it is said below, a deep level stays put while those edges move, so its depth changes by that edge's shift.", "The remaining notes are on the crystal's structure and ground state.", "Ho is calculated as trivalent, with its 4f electrons held in the core, so their moment and levels are left out. Its PAW file is pslibrary's, regenerated with an added f projector that was set by agreement with VASP.", "The gap in r²SCAN is usually too narrow, but the 4f levels that are left out, above all Pr's and Tb's, can really lie inside a wide gap, and make the real one narrower still."], "caution": "Some of these results are doubtful; see the notes after them.", "values": {"host_band_gap_eV": 6.07, "stable_charges": null, "transition_levels": [{"charges": "+3/+2", "above_valence_band_eV": null, "below_conduction_band_eV": null}, {"charges": "+2/+1", "above_valence_band_eV": 1.72, "below_conduction_band_eV": 4.35}, {"charges": "+1/0", "above_valence_band_eV": 3.13, "below_conduction_band_eV": 2.95}, {"charges": "0/-1", "above_valence_band_eV": 3.42, "below_conduction_band_eV": 2.66}, {"charges": "-1/-2", "above_valence_band_eV": 3.93, "below_conduction_band_eV": 2.14}, {"charges": "-2/-3", "above_valence_band_eV": null, "below_conduction_band_eV": null}, {"charges": "-3/-4", "above_valence_band_eV": null, "below_conduction_band_eV": null}, {"charges": "-4/-5", "above_valence_band_eV": 4.68, "below_conduction_band_eV": 1.39}], "formation_energy_with_fermi_level_at_valence_band_top_eV": {"+3": null, "+2": 1.61, "+1": 3.33, "0": 6.46, "-1": 9.87, "-2": 13.8, "-3": null, "-4": 22.83, "-5": 27.51}, "formation_energy_with_fermi_level_in_mid_gap_eV": 6.37, "growth_for_these_energies": {"favours_the_defect": "most", "chemical_potentials_from_elements_at_0_K_eV": {"As": -3.29}, "in_equilibrium_with": ["O₂ gas at 1000 K and 1 bar", "solid Ho₂O₃ from the Materials Project"]}, "opposite_growth": {"chemical_potentials_from_elements_at_0_K_eV": {"As": 0.0}, "in_equilibrium_with": ["elemental As"], "adds_to_formation_energy_eV": 3.29}, "unpaired_electrons": {"+3": 2, "+2": 1, "+1": 0, "0": 1, "-1": 0, "-2": 1, "-3": 0, "-4": 1, "-5": 0}, "capture_of_a_carrier": {"charge_before": 0, "captures": "hole", "zero_phonon_line_eV": 3.13, "relaxation_energy_eV": 2.14, "mean_phonon_energy_meV": null, "huang_rhys_factor": null, "classical_barrier_to_nonradiative_capture_eV": null, "emission_peak_if_radiative_eV": 0.99, "emission_width_at_300_K_eV": 0.85}}, "structure": {"origin_choice": 2, "cell": {"a": 7.027, "c": 6.264}, "sites": [["Ho", "4a", 0, 0.75, 0.125], ["As", "4b", 0, 0.25, 0.375], ["O", "16h", 0, 0.068, 0.1995]], "relaxed_in": "r²SCAN", "starting_structure": "a calculated one from the Materials Project"}, "ground_state": {"method": "r²SCAN", "program": "our DFT code", "energy_above_hull_meV_per_atom": 0, "magnetic_order_without_4f_moments": "none"}, "notes_on_the_results": {"notes": ["At a charge of −5, its 4 nearest O (at first 1.69 Å away) move about 0.15 Å outwards. At a charge of −4, with one unpaired electron and 83% of the atoms' spin on four O, its 4 nearest O (at first 1.69 Å away) move about 0.15 Å outwards. At a charge of −2, with one unpaired electron and 87% of the atoms' spin on two O, one O atom nearby moves 1.6 Å, and then has 1 O at 1.35 Å. At a charge of −1, one O atom nearby moves 1.7 Å, into the empty site, and then has 2 O at 1.45 Å. At a charge of 0, with one unpaired electron and 69% of the atoms' spin on two O, one O atom nearby moves 1.8 Å, into the empty site, and then has 2 O at 1.40 Å.", "Where a closed shell's last filled and first empty orbitals lay close in energy and were at least partly localised, our DFT code relaxed it in r²SCAN both without spin and as a triplet. For the charge of +3, where they lay 0.32 eV apart, the triplet was then relaxed in VASP too, and there it lies 0.33 eV lower than the closed shell, and so takes its place. No state with opposed spins and no net moment was sought.", "At a charge of 0 the defect can capture a hole from the valence-band top, which frees 3.13 eV. The atoms then rearrange, by 8.8 amu^½ Å in mass-weighted distance, and give 2.14 eV to phonons, so the emission peaks at 0.99 eV. Of that relaxation, 0.38 eV is the correction for the cell's size, mostly for the ions' polarisation beyond it. The motion and its forces are only those within the cell. An atom moves by 1.5 Å or more, so that distance is too long if a like site lies nearer. By the forces that set off that motion, the phonons' mean energy is 38 meV, and so the Huang–Rhys factor is 56. That makes the band 0.67 eV wide at half its height in the cold, and 0.85 eV at 300 K. The two states' parabolas cross 0.11 eV up, which is the classical barrier to capture without light. Any error in HSE06's gap passes into these energies. One pair of parabolas doesn't describe so long a move, so the phonons' energy, the Huang–Rhys factor and the barrier can't be trusted. The hole is taken from its band's edge, though by this method it first traps itself in this crystal, by 0.62 eV, which would lower the zero-phonon line by as much. In our tests in GaN, this method's emission peaks were 0.15 to 0.9 eV too low.", "At a charge of −3 or above, the vacancy's holes can bond the anions around it in many ways. So further starting structures brought those anions together, or moved one towards the empty site. The most promising new structures, if any, were also relaxed in r²SCAN, and count where it finds them clearly lower. A still lower one isn't ruled out. At a charge of −5 the correction for the cell's size is 5.9 eV. It takes the charge as a point, and hasn't been tested here at so high a charge, so what rests on that state is less sure than usual.", "This method gives each carrier all of its band edge's move from r²SCAN to HSE06, or none of it, though a carrier may really take a part. Carriers that several atoms near the defect share are given none, which may leave the calculated state too low at a charge of +3, +2 and −4. So the energy at a charge of +3 turns on that, and isn't settled. That leaves the list of stable charges and the level (+3/+2) unsettled.", "The closed shell at a charge of −3 came out unstable beside a stable open one, from whose structure it wasn't started. So a lower form or spin of it may have been missed, and its energy and levels aren't settled.", "These numbers aren't settled, and are only for information. The charges that came out stable are +3, +2, +1, 0, −1, −2, −4 and −5. With the Fermi level at the valence-band top, the formation energy came out at 0.96 eV at a charge of +3 and 18.44 eV at −3. Counted from the valence-band top, the runs put the level (+3/+2) at 0.65 eV and the level (−2/−4) at 4.51 eV.", "O₂ is taken as no richer than at 1000 K and 1 bar, and all else is at 0 K. With the Fermi level less than 0.57 eV below the conduction-band bottom its energy is below zero, so it would form until it had pushed the Fermi level back.", "The size correction reaches 5.9 eV, so the energy at a charge of −3, −4 and −5 is less sure. By this method, the last hole at a charge of +3 is bound hardly more deeply, if at all, than one that traps itself in the perfect crystal, which gains 0.62 eV with its self-interaction avoided. So it may belong or pass to the host, and that charge may not be stable. Its structure at a charge of +3, +2, +1 and −3 isn't described here, and may differ by bonds that are broken or made. Only the nearest neighbours are listed, so longer bonds may be left out. HSE06 often makes so wide a gap too narrow, by a few tenths of an eV or, in the widest, by over 2 eV, so levels may lie further from one edge or both than is given, and one just inside the true gap may be missed. The edges' error also passes into the formation energies of charged states, and of those with a shallow or localised carrier.", "The remaining notes are on the crystal's structure and ground state.", "Only estimates put some other structures of this formula higher, so one may still be lower. They rest partly on a stored DFT result in our DFT code's r²SCAN+rVV10, shifted by a fit to the scale of our DFT code's r²SCAN, and partly on a structure that a learned potential relaxed, and DFT didn't."], "on_the_method": {"known_error": "This sort of defect wasn't checked systematically, but donors' levels deeper than 0.1 eV were 0.4 eV from measured ones on average, and anion vacancies' 0.6 eV; formation energies were 0.5 eV off for Schottky and Frenkel pairs, nearly all in halides, and a like calculation of neutral oxygen vacancies was 0.8 eV off."}}, "run_times": {"this_property": ["Our DFT code, r²SCAN single point (12 atoms, 4×4×4 k-mesh): 6 s on 4 vCPUs (AMD EPYC).", "Our DFT code, HSE06 single point with band energies (12 atoms, 32 k-points, bands at 2 k-points): 26 s on 16 vCPUs (AMD EPYC).", "Our DFT code, r²SCAN single point with band energies (12 atoms, 5×5×5 k-mesh, bands at 4 k-points): 6 s on 4 vCPUs (AMD EPYC).", "Our DFT code, r²SCAN DFPT Γ-point phonons, permittivity and Born charges with their ground state (12 atoms, 4×4×4 k-mesh, 4×4×4 k-mesh for the field's response in a reduced basis, 8×8×8 k-mesh for the sum of the electric susceptibility): 3.0 min on 16 vCPUs (AMD EPYC).", "pydefect, finite-size charge corrections, 78 runs: 2 to 3 s each on 4 vCPUs, summing to 3.2 min.", "Our DFT code, r²SCAN relaxation of a supercell's atoms, to compare its spins, 2 runs (71 atoms, 1 k-point): 2.3 min (6 steps) and 3.7 min (spin-polarised, 5 steps) on 4 vCPUs (Intel Xeon).", "Its runs, timed or not, include those on the perfect crystal, and any on an element, but not those behind its hull of competing phases."]}}